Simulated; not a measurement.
{"material": "ZnO with Cd on 25% of the cation sites, as a (0001) film at +2% biaxial strain", "series": ["ZnO with 12 X on cation sites, in a cell of 48 formula units, as a film at +2% strain: the element X changes", "ZnO with n Cd on cation sites, in a cell of 48 formula units, as a film at +2% strain: the number n changes", "ZnO with 12 Cd on cation sites, in a cell of 48 formula units, as a film: the strain changes"], "method": "Plane-wave PAW DFT in our DFT code, with static nuclei, in a neutral periodic cell of 48 formula units, Zn36Cd12O48. Structures were searched with the learned potential PET-MAD, which also proposed the steps, and relaxed on r²SCAN+rVV10's forces at the k-point (¼, ¼, ¼). Values in r²SCAN, PBEsol and LDA are each relaxed again in that functional, on its own lattice, and HSE06's are single points on the r²SCAN+rVV10 structures. Energies, gaps and charges are taken on four k-points that include Γ, after a search for lower electronic states, which also tries spin in the main method, and in the others if the gap is narrow. A gap is between the last filled and the first empty level there, a defect's included. The smooth cutoff is centred at 570 eV, or 510 eV in HSE06. The film is a bulk cell with no surfaces, whose plane is held at this strain from the same composition's stress-free wurtzite phase (positive is tensile). Its height is free. The cations are in one fixed quasi-random arrangement. Coordinations are Hoppe's effective ones, with their weighted bond lengths. The layered structure is the wurtzite's own cell, relaxed with each column's mean buckling held at zero, so it needn't be a minimum. Two cells' levels are lined up by the mean electrostatic potential at their O atoms. There is no vibrational, surface or interface energy.", "known_errors": ["The checks against measurements give mean differences, for r²SCAN+rVV10 unless another method is named. Our marks were set beforehand. A value's is in brackets, and changes between compositions or stresses have to be within 50% of their size, with 80% going the right way.", "The lattice constant a, against AlScN and GaScN films: 0.8% off on 13 values (mark 1%); the changes are 31% off; 9 of 9 go the right way. This met our marks.", "The ratio c/a, against AlScN, AlBN, GaScN and ZnMgO films: 0.9% off on 20 values (mark 1.5%); the changes are 33% off; 12 of 12 go the right way. This met our marks.", "The HSE06 gap, against AlScN, AlBN, AlYN and ZnMgO films: 12% off on 13 values (mark 10%); the changes are 39% off; 7 of 8 go the right way. This missed our marks.", "The dopant's share past which rock salt is lower than wurtzite, against where it first appears in films: 33% off on 4 values (mark 25%). This missed our marks. It's 49% against 35 to 40% in AlScN, 37% against 58% in ZnMgO, and 19% against 30% in AlCrN.", "Other dopants weren't checked, nor the effects of vacancies or strain.", "VASP's r²SCAN+rVV10 differs by 1% on 7 energies (of 339 meV per formula unit on average).", "In undoped crystals, on 33 energies (of 350 meV per formula unit on average), the differences from the RPA are 3% for r²SCAN+rVV10, 5% for r²SCAN, 9% for PBEsol, 6% for LDA and 4% for HSE06.", "A doped cell's stress-free phases are searched twice, the second time harder. So a lower form may remain.", "Another quasi-random arrangement of the dopants changed 36 energies between phases by 5% on average, and 27 meV per formula unit at most."], "energy_over_the_wurtzite_phase_meV_per_formula_unit": {"layered hexagonal (held flat)": {"r²SCAN+rVV10": 136.2, "r²SCAN": 140.8, "PBEsol": 143.1, "LDA": 152.2, "HSE06": 174.4, "methods_agree_on_the_sign": "yes"}}, "lowest_of_these": {"r²SCAN+rVV10": "wurtzite", "r²SCAN": "wurtzite", "PBEsol": "wurtzite", "LDA": "wurtzite", "HSE06": "wurtzite"}, "changes": {"from": "ZnO with Cd on 25% of the cation sites, as a (0001) film at 0% biaxial strain", "the layered hexagonal (held flat) phase's energy over the wurtzite phase's, in meV per formula unit": {"r²SCAN+rVV10": -81.0, "r²SCAN": -85.9, "PBEsol": -82.2, "LDA": -89.8, "HSE06": -112.8, "methods_agree_on_the_sign": "yes"}, "the wurtzite phase's gap, in eV": {"r²SCAN+rVV10": 0.04, "r²SCAN": 0.03, "PBEsol": 0.04, "LDA": 0.04, "HSE06": 0.03, "methods_agree_on_the_sign": "too close to tell"}, "the wurtzite phase's last filled and first empty levels, in eV": {"HSE06": [-0.08, -0.05]}}, "phases": {"wurtzite": {"search": "PET-MAD relaxed 17 starts, of which 17 kept this phase, and r²SCAN+rVV10 refined 1.", "r²SCAN+rVV10": {"a_A": 3.386, "c_A": 5.166, "c_over_a": 1.526, "mean_u": 0.3957, "least_and_most_buckling_of_a_column_A": [0.33, 0.61], "volume_per_cation_site_A3": 25.64, "by_element": {"Zn": {"coordination": 4.0, "bond_A": 1.985, "bader_charge_e": 1.29}, "Cd": {"coordination": 4.0, "bond_A": 2.192, "bader_charge_e": 1.22}, "O": {"coordination": 3.8, "bond_A": 2.017, "bader_charge_e": -1.27}}, "mean_stress_in_the_plane_GPa": 3.3}, "r²SCAN": {"a_A": 3.397, "c_A": 5.189}, "PBEsol": {"a_A": 3.387, "c_A": 5.197}, "LDA": {"a_A": 3.344, "c_A": 5.131}, "gap_eV": {"r²SCAN+rVV10": 0.8, "r²SCAN": 0.84, "PBEsol": 0.35, "LDA": 0.4, "HSE06": 2.03}}, "layered hexagonal (held flat)": {"r²SCAN+rVV10": {"a_A": 3.386, "c_A": 4.785, "c_over_a": 1.413, "mean_u": 0.5, "least_and_most_buckling_of_a_column_A": [0.0, 0.0], "volume_per_cation_site_A3": 23.75, "by_element": {"Zn": {"coordination": 3.4, "bond_A": 1.929, "bader_charge_e": 1.3}, "Cd": {"coordination": 4.3, "bond_A": 2.17, "bader_charge_e": 1.23}, "O": {"coordination": 3.4, "bond_A": 1.97, "bader_charge_e": -1.28}}, "mean_stress_in_the_plane_GPa": -10.6}, "r²SCAN": {"a_A": 3.397, "c_A": 4.825}, "PBEsol": {"a_A": 3.387, "c_A": 4.834}, "LDA": {"a_A": 3.344, "c_A": 4.76}, "gap_eV": {"r²SCAN+rVV10": 0.96, "r²SCAN": 1.0, "PBEsol": 0.51, "LDA": 0.59, "HSE06": 2.24}, "last_filled_and_first_empty_levels'_shifts_from_the_wurtzite_phase_eV": {"HSE06": [0.11, 0.32]}}}, "r²SCAN+rVV10_structure_of_the_wurtzite_phase": {"cell_A": [[10.158, 0.0, 0.0], [0.0, 11.729, 0.0], [0.0, 0.0, 10.332]], "fractional_positions": {"Zn": "0.9969 0.0059 0.0006; 0.1577 0.2525 0.0045; 0.9989 0.1636 0.2517; 0.1607 0.4125 0.2460; 0.9921 0.0033 0.5016; 0.1531 0.2535 0.4995; 0.9938 0.1672 0.7525; 0.1549 0.4146 0.7568; 0.9983 0.4981 0.9977; 0.0010 0.6696 0.2559; 0.1573 0.9214 0.2556; 0.9946 0.5004 0.5056; 0.1560 0.7530 0.5026; 0.9907 0.6636 0.7448; 0.1567 0.9196 0.7456; 0.3274 0.1743 0.2592; 0.5035 0.4097 0.2555; 0.5088 0.2477 0.4937; 0.3303 0.4941 0.0066; 0.5047 0.7452 0.9950; 0.5053 0.9229 0.2571; 0.5092 0.7509 0.5054; 0.5063 0.9147 0.7441; 0.8372 0.2504 0.9985; 0.6716 0.1617 0.2590; 0.6754 0.9982 0.5031; 0.8346 0.2497 0.5047; 0.6767 0.1621 0.7430; 0.8377 0.4150 0.7536; 0.6695 0.5029 0.9958; 0.8376 0.7493 0.9986; 0.8396 0.9189 0.2540; 0.6758 0.5022 0.5066; 0.8346 0.7512 0.5019; 0.6777 0.6705 0.7539; 0.8397 0.9154 0.7469", "Cd": "0.1557 0.7494 0.9932; 0.3329 0.9979 0.0094; 0.5056 0.2534 0.0054; 0.3326 0.9986 0.4872; 0.3263 0.1651 0.7399; 0.5052 0.4164 0.7410; 0.3336 0.6680 0.2460; 0.3276 0.4960 0.4869; 0.3314 0.6705 0.7451; 0.6740 0.9947 0.9971; 0.8386 0.4134 0.2467; 0.6706 0.6706 0.2451", "O": "0.9990 0.0032 0.1937; 0.1613 0.2478 0.1983; 0.9947 0.1654 0.4443; 0.1430 0.4117 0.4365; 0.9962 0.0064 0.6933; 0.1453 0.2567 0.6911; 0.9989 0.1687 0.9454; 0.1636 0.4163 0.9510; 0.0137 0.5112 0.1891; 0.1540 0.7613 0.2060; 0.9960 0.6635 0.4488; 0.1450 0.9133 0.4465; 0.9974 0.5000 0.6978; 0.1456 0.7564 0.6962; 0.9825 0.6540 0.9353; 0.1518 0.9267 0.9361; 0.3312 0.0043 0.2280; 0.5026 0.2426 0.2200; 0.3285 0.1867 0.4533; 0.5192 0.4135 0.4495; 0.3327 0.9807 0.7010; 0.5158 0.2376 0.6853; 0.3194 0.1765 0.9532; 0.5004 0.4321 0.9525; 0.3338 0.4823 0.2041; 0.5007 0.7699 0.1851; 0.3328 0.6846 0.4641; 0.5196 0.9110 0.4478; 0.3142 0.4899 0.6987; 0.5186 0.7516 0.6966; 0.3418 0.6578 0.9634; 0.4996 0.9034 0.9346; 0.6718 0.9992 0.2101; 0.8330 0.2337 0.1904; 0.6741 0.1626 0.4512; 0.8338 0.4139 0.4590; 0.6732 0.9969 0.6977; 0.8350 0.2527 0.6969; 0.6817 0.1714 0.9338; 0.8333 0.4149 0.9498; 0.6547 0.4927 0.1871; 0.8504 0.7600 0.1905; 0.6710 0.6653 0.4575; 0.8353 0.9141 0.4467; 0.6867 0.5095 0.6989; 0.8352 0.7538 0.6933; 0.6725 0.6678 0.9492; 0.8526 0.9076 0.9378"}}, "run_times": ["one phase's search with PET-MAD, and its r²SCAN+rVV10 relaxations in our DFT code, 2 runs (96 atoms): 112 to 155 s each on 4 vCPUs (AMD EPYC).", "one phase's r²SCAN+rVV10 relaxations in our DFT code as a clamped film, with starts and steps from PET-MAD (96 atoms): 121 s on 8 vCPUs (AMD EPYC).", "one route's r²SCAN+rVV10 relaxations and elastic bands in our DFT code, with starts and steps from PET-MAD (96 atoms): 678 s on 8 vCPUs (AMD EPYC 9755).", "r²SCAN+rVV10 single points in our DFT code, with a search for lower electronic states and Bader charges (96 atoms): 664 s on 8 vCPUs (AMD EPYC 9755).", "the phases, bands and saddle relaxed again in r²SCAN, in our DFT code, with steps from PET-MAD (96 atoms): 495 s on 8 vCPUs (AMD EPYC 9755).", "r²SCAN single points in our DFT code, with a search for lower electronic states (96 atoms): 143 s on 8 vCPUs (AMD EPYC 9755).", "the phases, bands and saddle relaxed again in PBEsol, in our DFT code, with steps from PET-MAD (96 atoms): 522 s on 8 vCPUs (AMD EPYC 9755).", "PBEsol single points in our DFT code, with a search for lower electronic states (96 atoms): 526 s on 8 vCPUs (AMD EPYC 9755).", "the phases, bands and saddle relaxed again in LDA, in our DFT code, with steps from PET-MAD (96 atoms): 540 s on 8 vCPUs (AMD EPYC 9755).", "LDA single points in our DFT code, with a search for lower electronic states (96 atoms): 609 s on 8 vCPUs (AMD EPYC 9755).", "HSE06 single points in our DFT code, with a search for lower electronic states (96 atoms): 68 s on one H100."]}